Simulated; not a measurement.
{"formula": "Ca6RhGa2", "space_group": "P-62m", "property": "orbital make-up of the electronic states", "method": {"name": "r²SCAN, with Löwdin's projections of the states", "program": "our DFT code", "known_error": "In our tests on 61 crystals, our DFT code and VASP agreed within 0.05 eV on a centre and 1 point on a share nine times in ten, but another choice of orbitals often changes a share by 10 to 60% of itself, and typically moves a centre by 0.1 eV, or by 0.3 for an early metal's d and 0.7 for a metal's p."}, "notes": ["Our DFT code projects the states on free atoms' orbitals, made orthogonal by Löwdin's method, and our own script averages over energy, so counts and shares are approximate.", "A shell's centre is the mean energy of the middle 80% of its filled states, over all its element's atoms, and its marks are the means around their 10% and 90% points. Its count includes its share of the bonds, so a formally empty shell has one too.", "Energies are from the Fermi level, and states are counted down to −12 eV, or −17 for Ga 4s and Ga 4p. A shell may have gaps between its marks, so its centre is a mean and needn't be a level. Weight in a distant band can pull a mark far out, and the centre too.", "Densities of states are of both spins, and are converged to about 5%, except beside narrow peaks and in dips. Those at the Fermi level are averaged over about 0.1 eV, so beside a steep edge they take in its tail.", "The rest of the states lies in shells that aren't named, such as most elements' outer s, or in no orbital, as between the atoms. Most metals' empty p shells aren't projected on, so their neighbours' counts and shares take in part of that weight.", "The empty d shell of Ca is projected on for the shares, and not for the counts.", "The d shell of Ca is wide enough to take in part of the neighbours' states, so its weight at the Fermi level can be too high."], "structure": {"cell": {"a": 8.415, "c": 4.122}, "sites": [["Ca", "3f", 0.4104, 0, 0], ["Ca", "3g", 0.757, 0, 0.5], ["Rh", "1a", 0, 0, 0], ["Ga", "2d", "1/3", "2/3", 0.5]], "relaxed_in": "r²SCAN", "starting_structure": "a calculated one from the Alexandria database"}, "values": {"filled_shells": {"Rh 4d": {"electrons_per_atom": 9.1, "centre_eV": -1.98, "lower_mark_eV": -2.3, "upper_mark_eV": -1.5}, "Ga 4s": {"electrons_per_atom": 1.7, "centre_eV": -5.69, "lower_mark_eV": -6.4, "upper_mark_eV": -3.0}, "Ga 4p": {"electrons_per_atom": 3.3, "centre_eV": -1.1, "lower_mark_eV": -2.4, "upper_mark_eV": -0.2}}, "states_at_the_fermi_level_per_eV_per_atom": 0.41, "mean_states_per_eV_per_atom_in_ranges_from_the_fermi_level": {"−1.5 to 0 eV": 0.61, "−0.3 to 0 eV": 0.58, "0 to 0.3 eV": 0.67, "0 to 1.5 eV": 0.82}, "shares_at_the_fermi_level_percent": {"Ca 3d": 44, "Ga 4p": 38, "Rh 4d": 1, "Ga 4s": 1, "the rest": 15}, "states_at_the_fermi_level_per_eV_per_atom_of_its_element": {"Ca 3d": 0.27, "Rh 4d": 0.047, "Ga 4s": 0.021, "Ga 4p": 0.69}}, "ground_state": {"method": "r²SCAN", "program": "our DFT code", "energy_above_hull_meV_per_atom": 42, "magnetic_order": "none"}, "notes_on_the_results": {"notes": ["Within 1.5 eV of the Fermi level the density of states, per eV and atom and averaged over about 0.1 eV, is highest (1.51) at the upper end of that range. Within 1.5 eV of the Fermi level it is lowest (0.35) at +0.75 eV."]}, "run_times": {"this_property": ["Our DFT code, r²SCAN single point with density of states, 2 runs (9 atoms, 225 k-points, 1,296-point k-mesh for the density of states): 20 to 29 s each on 16 vCPUs (AMD EPYC).", "Of these, the runs added for the analysis of the shells (methods run: r²SCAN) used 5.3 vCPU-minutes.", "Of these, the runs added for the analysis of the Fermi level (methods run: r²SCAN) used 7.7 vCPU-minutes.", "A calculation may also rest on runs that weren't added for it."]}}